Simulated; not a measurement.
{"formula": "Mn4Ni4Pt5", "space_group": "I4/m", "property": "relaxed structure and formation energy", "method": {"name": "r²SCAN", "program": "our DFT code", "known_error": "On magnetic metals in our tests, it missed measured formation enthalpies by 0.08 eV per atom and volumes by 2% on average. Its competing phases and elements may have used any of our builds. Put on one zero, their energies agreed within 0.13 meV per atom in nine of ten, but about one magnetic run in fifty ended in another state."}, "notes": ["A learned potential took the relaxation's first steps, and DFT finished it. No distortion of lower symmetry was looked for, except any that an order of spins or orbitals brings, so the crystal may be unstable against one.", "The values with spin–orbit coupling rest on a further run, with no atom moved and the spins started along c. All the others leave it out. In our tests on six compounds, our DFT code and VASP differed by 0.01 eV per atom on average in the coupling's effect on the formation energy.", "The hull is built from a list of measured and predicted phases of these elements, in the same method. Most of those were relaxed by a learned potential and then loosely by DFT, which in a few left the potential's cell as it was.", "In our tests the cohesive energies of 22 transition metals missed by 0.4 eV per atom on average, and a compound carries its elements' errors in proportion.", "The states at the Fermi level are averaged over about 0.1 eV.", "A label such as Pt1 counts that element's sites, in the structure's order.", "The formation energy is relative to antiferromagnetic δ-Mn (lower in r²SCAN than its usual form), ferromagnetic fcc Ni and fcc Pt.", "Our list of phases has no other structure of this formula, so none was compared.", "r²SCAN can give a metal moments that are too large, or that the real one lacks, and can choose the wrong order."], "structure": {"cell": {"a": 9.708, "c": 3.75}, "sites": [["Mn", "8h", 0.1472, 0.2351, 0], ["Ni", "8h", 0.0688, 0.6022, 0], ["Pt", "2a", 0, 0, 0], ["Pt", "8h", 0.2941, 0.4571, 0]], "relaxed_in": "r²SCAN", "before_relaxation": {"source": "a calculated one from the Alexandria database", "space_group": "I4/m", "cell": {"a": 9.737, "c": 3.791}, "sites": [["Mn", "8h", 0.1415, 0.2368, 0], ["Ni", "8h", 0.0737, 0.6042, 0], ["Pt", "2a", 0, 0, 0], ["Pt", "8h", 0.2962, 0.4523, 0]]}}, "values": {"formation_energy_eV_per_atom": -0.389, "energy_above_hull_meV_per_atom": 107, "cohesive_energy_eV_per_atom": 5.0, "band_gap_eV": 0.0, "states_at_fermi_level_per_eV_per_atom": 0.77, "unenhanced_sommerfeld_coefficient_mJ_per_K2_per_mol_of_atoms": 1.81, "density_g_per_cm3": 13.44, "volume_Å3_per_atom": 13.59, "magnetic_order": "antiferromagnetic", "kind_of_order_is_decided_in_this_method": true, "net_moment_μB_per_formula_unit": 0.0, "formation_energy_with_spin_orbit_eV_per_atom": -0.375, "band_gap_with_spin_orbit_eV": 0.0, "states_at_fermi_level_with_spin_orbit_per_eV_per_atom": 0.8, "dimensions_of_bonding": 3, "is_polar": false, "nearest_neighbours_Å": {"Ni–Ni": 2.39, "Mn–Pt": 2.58}, "neighbours": {"Mn": "6 Pt at 2.58 to 2.71 Å, 4 Ni (1 at 2.63, 2 at 2.71 and 1 at 2.92 Å) and 2 Mn at 2.75 Å [cuboctahedron]", "Ni": "5 Ni (1 at 2.39 and 4 at 2.53 Å), 3 Pt (1 at 2.60 and 2 at 2.65 Å) and 4 Mn (1 at 2.63, 2 at 2.71 and 1 at 2.92 Å) [cuboctahedron]", "Pt1": "4 Mn at 2.69 Å and 8 Pt at 2.77 Å [cuboctahedron]", "Pt2": "5 Mn (1 at 2.58, 2 at 2.65 and 2 at 2.71 Å), 3 Ni (1 at 2.60 and 2 at 2.65 Å) and 4 Pt (2 at 2.77 and 2 at 2.89 Å) [cuboctahedron]"}, "lowest_mixture_of_other_formulas": [{"formula": "MnPt", "space_group": "P4/mmm", "share_of_atoms": 0.615, "formation_energy_eV_per_atom": -0.76, "structure_is_from": "the Materials Project"}, {"formula": "Ni3Pt", "space_group": "Pm-3m", "share_of_atoms": 0.308, "formation_energy_eV_per_atom": -0.09, "structure_is_from": "the Materials Project"}, {"formula": "Ni", "share_of_atoms": 0.077}], "energy_above_that_mixture_meV_per_atom": 107}, "run_times": {"relaxation_and_ground_state": ["The learned potential PET-OMat, first guess at the structure, which DFT may not use (13 atoms): 9 s on 4 vCPUs (Intel Xeon).", "Our DFT code, r²SCAN single point (13 atoms, 48 k-points, spin-polarised): 23 s on 4 vCPUs (Intel Xeon).", "Our DFT code, r²SCAN single point, 15 runs (spin-polarised): from 16 s (13 atoms, 324 k-points, light settings) to 2.6 min (26 atoms, 160 k-points, light settings) on 16 vCPUs (Intel Xeon), summing to 15 min.", "Our DFT code, r²SCAN relaxation, 3 runs (spin-polarised): from 37 s (13 atoms, 320 k-points, 5 steps) to 55 s (26 atoms, 108 k-points, 5 steps) on 16 vCPUs (Intel Xeon), summing to 2.4 min.", "Our DFT code, r²SCAN single point with band energies (26 atoms, 324 k-points, bands at 103 k-points, spin-polarised): 96 s on 16 vCPUs (Intel Xeon).", "Our DFT code, r²SCAN single point with density of states (26 atoms, 72 k-points, 576-point k-mesh for the density of states, spin-polarised): 46 s on 16 vCPUs (Intel Xeon).", "Our DFT code, r²SCAN+SOC single point with density of states (26 atoms, 72 k-points, 576-point k-mesh for the density of states): 2.1 min on 16 vCPUs (AMD EPYC).", "Together these used 5.9 vCPU-hours."]}}